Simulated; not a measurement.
{"property": "how strain changes a hop's barrier", "host": "fluorite-type CoSi2", "formula": "CoSi2", "defect": "Ti on a site of Co paired with a vacancy of Co", "symbol": "Ti_Co–v_Co", "method": "Plane-wave PAW DFT, in a supercell of 96 sites with 5×5×5 k-points, Methfessel–Paxton smearing of 0.2 eV and the defect's own symmetry, at 0 K and without vibrations, dispersion or spin–orbit coupling. The starts are the lowest form and the highest saddle of the lowest path for long-range travel that a search with elastic bands had found in r²SCAN, without strain and with an older build. That path keeps the vacancy within 5.2 Å of the guest. PBEsol relaxed the atoms to 0.005 eV/Å without strain, and to 0.01 at each strain of the series. The saddle, to twice those forces, came from a minimum-mode search on 2×2×2 k-points that tested its curvature and order once but not its ends, and was mostly followed by relaxations across that mode and our own Newton steps along it. r²SCAN and RPBE each moved the atoms again, without strain. Each method has its own lattice and elastic constants, and its cutoff's middle is 390 eV in PBEsol, 570 eV in r²SCAN and 390 eV in RPBE. Each relaxed cell was searched for lower electronic states of that symmetry. A strained one starts from the unstrained structure and magnetic order, so another form may come lower under strain. Dipoles come from the stress less the perfect supercell's, averaged over the defect's own symmetry.", "known_error": "This kind missed its check against measurements. The main methods missed five measured migration volumes, all small and four of them in metals, by 93% of their mean size on average, and one in its sign. PBEsol came within 15% on average of ten activation volumes of diffusion in Cu, Ag, Au and Al, but those are mostly the vacancy's formation. Five interstitials' anisotropies at rest in bcc metals came within 4% on average, though four were measured only as one range. No compound or saddle's anisotropy was checked. The k-mesh suits the barrier and the migration volume, in which its error mostly cancels, but is coarse for each state's own relaxation volume and dipole. ", "definitions": "Strain and stress are positive in tension. The conventional cell's a lies along x and its b in the plane of x and y, and tensors are listed as xx, yy, zz, yz, xz and xy. The elastic dipole is minus the formation energy's slope in the strain, with the atoms' chemical potentials fixed. The relaxation volume is that energy's slope in the pressure, where 1 Å³ is 6.24 meV/GPa. It's the crystal's change of volume at a fixed number of sites. An atom's listed neighbours are only its nearest, and may leave out bonds that are over about a tenth longer. So these volumes and the series leave out the new site that a vacancy's atom may take elsewhere, which its formation volume and enthalpy would include. The barrier is the saddle's energy over the lowest form's, which needn't lie beside it, and leaves out the defect's formation. The migration dipole is the saddle's less the mean over the lowest form's orientations, and a positive migration volume means that pressure raises the barrier. Under biaxial strain the crystal is a film on the named plane with a free face, and under uniaxial stress a bar along the named direction with free sides, both by linear elasticity. Slopes are for the printed orientation under each equivalent plane or direction. The series takes at each sign the one that lowers the energy most, as if the defect could turn, and does so for the form and the saddle separately, so it gives the easiest copy of this hop, which needn't be enough for long-range travel. The barrier's slopes hold only while a strain splits the lowest form's orientations by less than kT.", "notes": [], "host_crystal": {"space_group": "Fm-3m", "a_b_c_Å": {"PBEsol": [5.312, 5.312, 5.312], "r²SCAN": [5.315, 5.315, 5.315], "RPBE": [5.391, 5.391, 5.391]}, "volume_per_atom_Å3": {"PBEsol": 12.49, "r²SCAN": 12.51, "RPBE": 13.05}, "bulk_modulus_GPa": {"PBEsol": 194, "r²SCAN": 197, "RPBE": 171}, "elastic_constants_in_PBEsol_GPa": {"C11": 263, "C12": 160, "C44": 96}}, "lowest_form": {"structure_in_PBEsol": {"point_group_within_0.04_Å": "m", "in_words": "One Ti lies between the sites, with 8 Si at 2.45 to 2.62 Å and 5 Co at 2.57 to 2.64 Å. A site of Co, which in the perfect crystal has 8 neighbours at a mean 2.30 Å, is empty, with 8 Si at 2.23 to 2.42 Å from its middle. A site of Co, which in the perfect crystal has 8 neighbours at a mean 2.30 Å, is empty, with 1 Si at 1.95 Å and 7 Si at 2.22 to 2.29 Å from its middle. The host's other largest moves are Si by 0.36 Å.", "nearest_atoms_Å": ["Ti 1.77 0.87 0.87", "Si 0.22 -0.63 -0.63", "Si -2.17 -3.04 -3.04", "Si -2.13 -0.41 -0.41", "Si -2.20 -0.46 -3.09", "Si 0.44 -3.08 -3.08", "Si -2.20 -3.09 -0.46", "Si -2.22 -0.41 2.23", "Si 0.44 -0.46 -3.11", "Si 0.44 -3.11 -0.46", "Si -2.23 2.20 2.20", "Si -2.22 2.23 -0.41", "Si 0.35 2.29 2.29", "Si 0.33 2.30 -0.49", "Si 0.33 -0.49 2.30", "Si 3.20 -0.54 -0.54", "Si 3.18 -0.54 2.31", "Si 3.18 2.31 -0.54", "Si 3.18 2.31 2.31", "Co 1.70 -1.71 0.86"]}, "Bader_charges_and_volumes_in_PBEsol": "Ti +1.08 e and 8.8 Å³; the perfect host's Co -1.17 e and 13.5 Å³; the perfect host's Si +0.58 e and 12.0 Å³", "elastic_dipole_eV": {"PBEsol": [3.7, 5.0, 5.0, 0.0, -0.8, -0.8], "r²SCAN": [5.2, 6.7, 6.7, -0.1, -0.8, -0.8], "RPBE": [3.3, 4.7, 4.7, 0.0, -0.7, -0.7]}, "relaxation_volume_Å3": {"PBEsol": 3.8, "r²SCAN": 5.0, "RPBE": 4.0}}, "saddle": {"structure_in_PBEsol": {"point_group_within_0.04_Å": "1", "in_words": "One Ti lies between the sites, with 8 Si at 2.41 to 2.60 Å and 2 Co at 2.60 to 2.67 Å. One Co lies between the sites, with 4 Si at 2.12 to 2.19 Å. A site of Co, which in the perfect crystal has 8 neighbours at a mean 2.30 Å, is empty, with 8 Si at 2.31 to 2.79 Å from its middle. A site of Co, which in the perfect crystal has 8 neighbours at a mean 2.30 Å, is empty, with 8 Si at 2.16 to 2.39 Å from its middle. A site of Co, which in the perfect crystal has 8 neighbours at a mean 2.30 Å, is empty, with 1 Si at 1.89 Å and 7 Si at 2.17 to 2.32 Å from its middle. The host's other largest moves are Si by 0.49 Å and Si by 0.48 Å.", "nearest_atoms_Å": ["Co -0.12 -1.00 0.63", "Ti 1.30 1.48 0.48", "Si -0.28 0.23 -1.16", "Si 0.05 -2.56 2.06", "Si 0.01 -2.40 -1.03", "Si -0.23 0.58 2.11", "Si -2.59 -2.34 -3.40", "Si -2.62 2.90 1.84", "Si -2.62 0.32 -0.82", "Si 0.04 -2.36 -3.49", "Si -2.62 2.94 -0.80", "Si -2.66 -2.36 -0.86", "Si -0.07 2.99 -0.89", "Si 2.68 -2.40 1.87", "Si -2.63 0.29 -3.48", "Si 0.04 0.27 -3.53", "Si 2.71 -2.38 -0.82", "Si -2.71 0.32 1.85", "Si 2.76 0.22 1.97", "Si -0.01 3.03 1.93"]}, "change_in_the_cell's_moment_μB": {"PBEsol": 0.0, "r²SCAN": 1.1, "RPBE": 0.0}, "guest's_moment_μB": {"PBEsol": 0.0, "r²SCAN": 0.0, "RPBE": 0.0}, "Bader_charges_and_volumes_in_PBEsol": "Ti +1.07 e and 9.1 Å³; Co -0.72 e and 14.1 Å³", "elastic_dipole_eV": {"PBEsol": [12.1, 6.2, 17.8, -0.3, 0.0, -3.9], "r²SCAN": [15.2, 9.0, 21.5, -0.4, -0.2, -3.8], "RPBE": [12.1, 5.8, 17.0, -0.3, 0.1, -3.6]}, "relaxation_volume_Å3": {"PBEsol": 9.9, "r²SCAN": 12.3, "RPBE": 10.9}}, "hop": {"largest_moves_between_its_ends": "Co by (2.5, 0.0, 0.0) Å", "barrier_eV": {"PBEsol": 2.85, "r²SCAN": 2.94, "RPBE": 2.62}, "migration_dipole_eV": {"PBEsol": [7.5, 1.7, 13.3, -0.3, 0.0, -3.9], "r²SCAN": [9.0, 2.8, 15.3, -0.4, -0.2, -3.8], "RPBE": [7.8, 1.6, 12.7, -0.3, 0.1, -3.6]}, "migration_volume_Å3": {"PBEsol": 6.2, "r²SCAN": 7.3, "RPBE": 6.9}, "slopes_of_the_barrier": {"meV_per_%_of_biaxial_strain": {"(0 0 1)": {"PBEsol": 70, "r²SCAN": 66, "RPBE": 65}, "(0 1 0)": {"PBEsol": -188, "r²SCAN": -209, "RPBE": -185}, "(1 0 0)": {"PBEsol": -57, "r²SCAN": -73, "RPBE": -45}}, "meV_per_%_of_strain_under_uniaxial_stress": {"[1 0 0]": {"PBEsol": -19, "r²SCAN": -22, "RPBE": -23}, "[0 1 0]": {"PBEsol": 62, "r²SCAN": 63, "RPBE": 63}, "[0 0 1]": {"PBEsol": -98, "r²SCAN": -109, "RPBE": -91}}}, "classical_rates_with_an_assumed_prefactor_of_1e13_per_s": {"at_400_°C": {"log10_of_hops_per_s": {"PBEsol": -8.4, "r²SCAN": -9.0, "RPBE": -6.6}, "factor_at_1_GPa_of_pressure": {"PBEsol": 0.51, "r²SCAN": 0.46, "RPBE": 0.48}, "range_of_the_methods_in_decades": 2.4}}}, "agreement_of_the_methods": "Each of the defect's volumes and slopes has 3 methods. Of the 9 that aren't close to zero, they agree on every sign, and their range is a median 16% of the largest size.", "series_in_PBEsol": {"hydrostatic_pressure": {"volume_change_%": [-1.5, 0.0, 1.5], "pressure_GPa": [3.02, 0.0, -2.81], "lowest_form": {"mean_distance_from_Ti_to_its_8_nearest_Si_Å": [2.464, 2.478, 2.492], "mean_distance_from_an_empty_site_of_Co_to_its_neighbours_Å": [2.253, 2.272, 2.29]}, "saddle": {"mean_distance_from_Ti_to_its_8_nearest_Si_Å": [2.471, 2.484, 2.497], "mean_distance_from_an_empty_site_of_Co_to_its_neighbours_less_any_that_has_left_its_site_Å": [2.323, 2.341, 2.358]}, "barrier_eV": [2.964, 2.853, 2.74]}, "biaxial_strain_on_(0 0 1)_unless_another_is_named": {"strain_%": [-2.0, -1.0, 0.0, 1.0, 2.0], "stress_GPa": [-4.57, -2.27, 0.0, 2.28, 4.63], "volume_change_per_unit_strain": 0.78, "lowest_form": {"plane": ["(0 0 1)", "(0 0 1)", null, "(1 0 0)", "(1 0 0)"], "mean_distance_from_Ti_to_its_8_nearest_Si_Å": [2.468, 2.473, 2.478, 2.489, 2.504], "mean_distance_from_an_empty_site_of_Co_to_its_neighbours_Å": [2.263, 2.266, 2.272, 2.289, 2.31]}, "saddle": {"plane": ["(0 0 1)", "(0 0 1)", null, "(0 1 0)", "(0 1 0)"], "mean_distance_from_Ti_to_its_8_nearest_Si_Å": [2.481, 2.482, 2.484, 2.498, 2.514], "mean_distance_from_an_empty_site_of_Co_to_its_neighbours_less_any_that_has_left_its_site_Å": [2.331, 2.336, 2.341, 2.353, 2.368]}, "barrier_eV": [2.722, 2.787, 2.853, 2.687, 2.538]}, "uniaxial_stress_along_[1 0 0]_unless_another_is_named": {"strain_%": [-1.0, 0.0, 1.0], "stress_GPa": [-1.47, 0.0, 1.36], "volume_change_per_unit_strain": 0.24, "lowest_form": {"direction": ["[1 0 0]", null, "[0 1 0]"], "mean_distance_from_Ti_to_its_8_nearest_Si_Å": [2.478, 2.478, 2.481], "mean_distance_from_an_empty_site_of_Co_to_its_neighbours_Å": [2.273, 2.272, 2.277]}, "saddle": {"direction": ["[0 1 0]", null, "[0 0 1]"], "mean_distance_from_Ti_to_its_8_nearest_Si_Å": [2.486, 2.484, 2.489], "mean_distance_from_an_empty_site_of_Co_to_its_neighbours_less_any_that_has_left_its_site_Å": [2.34, 2.341, 2.346]}, "barrier_eV": [2.802, 2.853, 2.761]}}, "run_times": ["PBEsol relaxation and search for lower states of the perfect supercell, in the DFT code (96 atoms): 67 s on 16 vCPUs (AMD EPYC).", "PBEsol relaxation and search for lower states, in the DFT code (95 atoms): 593 s on 16 vCPUs (AMD EPYC).", "PBEsol relaxations and searches for lower states under strain of the perfect supercell, in the DFT code, 7 runs (96 atoms): 113 to 405 s each on 16 vCPUs (AMD EPYC).", "PBEsol relaxations and searches for lower states under strain, in the DFT code (95 atoms): 958 s on 16 vCPUs (AMD EPYC).", "PBEsol relaxations and searches for lower states under strain, in the DFT code, in which at least one calculation stopped for want of memory, 2 runs (95 atoms): 332 to 895 s each on 16 vCPUs (AMD EPYC).", "PBEsol relaxations and searches for lower states under strain, in the DFT code, 2 runs (95 atoms): 920 to 1,228 s each on 32 vCPUs (AMD EPYC).", "PBEsol saddle search, in the DFT code (95 atoms): 220 s on 16 vCPUs (AMD EPYC).", "PBEsol saddle search and search for lower states, in the DFT code, in which at least one calculation stopped for want of memory (95 atoms): 378 s on 16 vCPUs (AMD EPYC).", "PBEsol saddle search and search for lower states, in the DFT code (95 atoms): 349 s on 32 vCPUs (AMD EPYC).", "PBEsol saddle searches and searches for lower states under strain, in the DFT code, in which at least one calculation stopped for want of memory, 3 runs (95 atoms): 574 to 624 s each on 16 vCPUs (AMD EPYC).", "PBEsol saddle searches and searches for lower states under strain, in the DFT code, 3 runs (95 atoms): 700 to 1,838 s each on 32 vCPUs (AMD EPYC).", "r²SCAN relaxation and search for lower states of the perfect supercell, in the DFT code (96 atoms): 124 s on 16 vCPUs (AMD EPYC).", "r²SCAN relaxation and search for lower states, in the DFT code, in which at least one calculation stopped for want of memory (95 atoms): 677 s on 16 vCPUs (AMD EPYC).", "r²SCAN relaxation and search for lower states, in the DFT code (95 atoms): 877 s on 32 vCPUs (AMD EPYC).", "r²SCAN saddle search and search for lower states, in the DFT code, in which at least one calculation stopped for want of memory (95 atoms): 681 s on 16 vCPUs (AMD EPYC).", "r²SCAN saddle search and search for lower states, in the DFT code, in which at least one calculation stopped for want of memory (95 atoms): 3,871 s on 32 vCPUs (AMD EPYC).", "r²SCAN saddle search and search for lower states, in the DFT code (95 atoms): 11,961 s on 32 vCPUs (Intel Xeon).", "RPBE relaxation and search for lower states of the perfect supercell, in the DFT code (96 atoms): 47 s on 16 vCPUs (AMD EPYC).", "RPBE relaxation and search for lower states, in the DFT code, in which at least one calculation stopped for want of memory (95 atoms): 610 s on 16 vCPUs (AMD EPYC).", "RPBE relaxation and search for lower states, in the DFT code (95 atoms): 386 s on 32 vCPUs (AMD EPYC).", "RPBE saddle search and search for lower states, in the DFT code, in which at least one calculation stopped for want of memory (95 atoms): 558 s on 16 vCPUs (AMD EPYC).", "RPBE saddle search and search for lower states, in the DFT code (95 atoms): 764 s on 32 vCPUs (AMD EPYC)."]}